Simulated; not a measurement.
{"property": "binding energies and charge levels of a defect pair", "host": "crystalline InGaZnO₄, with Ga and Zn ordered in rows", "formula": "InGaZnO4", "space_group": "P2/m", "defect": "Al on a site of Ga next to N on a site of O", "symbol": "Al_Ga–N_O", "method": "The defects' values and the gaps are calculated by DFT, and not measured. The main ones are the hybrid HSE06's, with PBE0's and r²SCAN's beside them where those were obtained. The program is the DFT code, a plane-wave PAW code, at 420 eV, with one mean-value k-point in each supercell. In every functional the cell is held at r²SCAN's lattice, and the host's sites and the distances between them are r²SCAN's. At each charge r²SCAN relaxed many starts in the small cell (sites, bonds made or broken, spins and random moves), and the best of those in the main cell. HSE06 then relaxed the best few at the charges that might be stable, with further starts where a carrier might settle on one atom. PBE0, whose gap is wider, relaxed HSE06's lowest states again. Charged cells have Kumagai and Oba's correction (Phys. Rev. B 89, 195205), by our own code, with the static permittivity. Band edges are the perfect crystal's in the same functional, a hybrid's from a coarse mesh plus r²SCAN's change to a fine one, and they aren't shifted to the measured gap. As a check of the size, r²SCAN's lowest structures were relaxed again in the large cell. There is no spin–orbit coupling, dispersion term or vibrational energy. Each run's spin is collinear and fixed. Open shells with no net spin were tried only on dangling bonds in a covalent crystal, or where some moments had turned over by themselves. Holes on separate anions were mostly tried only with parallel spins, so their net spin is undecided.", "known_error": "Against 60 measured levels of pairs, most of them in Si and none a deep one in an oxide, this method's HSE06 missed by 0.09 eV on average and by at most 0.42, so close levels or spins may be in the wrong order, and 14 of the 60 came out metastable or at or beyond a band's edge. Against 18 measured binding energies HSE06 missed by 0.21 eV on average and by at most 0.74, nearly always binding too strongly. Other functionals' values weren't checked against measurements. Levels in wide-gap oxides and nitrides are probably less sure, since they move with the share of exact exchange. The large cell moved about 95% of r²SCAN's levels and bindings by 0.09 eV or less, though it tends to move a layered host's further. Searching 61 defects again, with three times the random moves, found a lower state in HSE06 for 5 of them, by 0.2 to 0.5 eV, and at 7 of 183 stable charges.", "definitions": "The two parts are nearest neighbours of their kinds of site, except where an atom has left its site and joins them, and an interstitial lies beside its partner or on an atom beside it. A binding energy is the separate parts' energy less the pair's, so it's positive where they attract. At a fixed charge the parts share it in the cheapest way that their counted states allow, which may leave a hole (h⁺) or an electron (e⁻) to the crystal. At a given Fermi level each has its own stable charge, and electrons come and go at that level. A neutral defect is the lowest of its neutral state and its charged ones with their carriers given to the crystal, at the band's edge or self-trapped. Each charge has the lowest sites, shape and spin that were found for it, so a level may join states on unlike sites. Levels are thermodynamic. Stable charges, structures and unlabelled values are HSE06's. A level at or just beyond an edge is of a localised state, and may lie inside the real gap, above all where HSE06's is too narrow. Another functional's values are for the same charges, from its own valence band, and may lie outside its own gap. They're left out where no such state was obtained in it, or its lowest isn't counted. A state isn't counted if a carrier has over 30% of its weight spread on the far half of the atoms, so shallow, hydrogen-like levels are missing, and such a donor or acceptor shows as charged across the gap. Nor is one in which the host breaks down at an extreme charge, by joining its anions with more holes than the parts bring or by further atoms leaving their sites, though most that have a milder charge's shape do count, as do most pairs with v_O at +2. Such states weren't searched in full. A state's energy is its cell's less the perfect cell's, with its electrons exchanged at the valence band's top and no reservoir for its atoms. Its nearest atoms are in Å from its middle. An atom's moment is the spin in its share of the cell, which can be a neighbour's dangling bond's. A small v is a vacancy.", "notes_with_values_in_HSE06_unless_they_name_another_method": ["Some of these results are doubtful; see the notes after them."], "band_gap_eV": {"HSE06": 2.98, "PBE0": 3.68, "r2SCAN": 1.78}, "binding_energies": {"at_fixed_charge": [{"reaction": "Al_Ga(0) + N_O(+5) → Al_Ga–N_O(+5)", "binding_eV": {"HSE06": -0.06, "PBE0": -0.06, "r2SCAN": -0.01, "r2SCAN_in_the_large_cell": -0.05}}, {"reaction": "Al_Ga(0) + N_O(+4) → Al_Ga–N_O(+4)", "binding_eV": {"HSE06": 0.01, "PBE0": 0.01, "r2SCAN": -0.01, "r2SCAN_in_the_large_cell": 0.08}}, {"reaction": "Al_Ga(0) + N_O(+2) → Al_Ga–N_O(+2)", "binding_eV": {"HSE06": 0.36, "PBE0": 0.35, "r2SCAN": 0.34, "r2SCAN_in_the_large_cell": 0.33}}, {"reaction": "Al_Ga(0) + N_O(0) → Al_Ga–N_O(0)", "binding_eV": {"HSE06": -0.14, "PBE0": -0.14, "r2SCAN": -0.15, "r2SCAN_in_the_large_cell": -0.15}}, {"reaction": "Al_Ga(0) + N_O(-1) → Al_Ga–N_O(-1)", "binding_eV": {"HSE06": -0.26, "PBE0": -0.27, "r2SCAN": -0.26, "r2SCAN_in_the_large_cell": -0.26}}], "by_fermi_level_in_HSE06": [{"fermi_level": "the valence band's top", "reaction": "Al_Ga(0) + N_O(+5) → Al_Ga–N_O(+5)", "binding_eV": {"HSE06": -0.06}}, {"fermi_level": "mid-gap", "reaction": "Al_Ga(0) + N_O(0) → Al_Ga–N_O(0)", "binding_eV": {"HSE06": -0.14}}, {"fermi_level": "the conduction band's bottom", "reaction": "Al_Ga(0) + N_O(-1) → Al_Ga–N_O(-1)", "binding_eV": {"HSE06": -0.26}}], "between_neutral_defects_in_HSE06": {"binding_eV": {"HSE06": -0.14}, "with_their_carriers_in_the_crystal": []}, "further_apart_in_r2SCAN": {"charge": -1, "about": "Some pairings beyond nearest neighbours, on the nearest pair's kinds of site, each relaxed once at its spin, with no search. A negative energy means that it's bound more strongly.", "pairings": [{"sites_apart_Å": 3.79, "energy_above_the_nearest_pair_eV": {"r2SCAN": -0.1}}, {"sites_apart_Å": 3.92, "energy_above_the_nearest_pair_eV": {"r2SCAN": -0.11}}, {"sites_apart_Å": 3.94, "energy_above_the_nearest_pair_eV": {"r2SCAN": -0.14}}]}}, "stable_charges_in_HSE06": [5, 4, 2, 0, -1], "charge_transition_levels": [{"transition": "(+5/+4)", "above_valence_band_eV": {"HSE06": 0.12, "PBE0": 0.5, "r2SCAN": -0.74, "r2SCAN_in_the_large_cell": -0.9}, "below_conduction_band_in_HSE06_eV": 2.86}, {"transition": "(+4/+2)", "above_valence_band_eV": {"HSE06": 1.07, "PBE0": 1.45, "r2SCAN": 0.0, "r2SCAN_in_the_large_cell": -0.04}, "below_conduction_band_in_HSE06_eV": 1.91}, {"transition": "(+2/0)", "above_valence_band_eV": {"HSE06": 1.1, "PBE0": 1.48, "r2SCAN": 0.05, "r2SCAN_in_the_large_cell": 0.02}, "below_conduction_band_in_HSE06_eV": 1.88}, {"transition": "(0/-1)", "above_valence_band_eV": {"HSE06": 2.24, "PBE0": 2.63, "r2SCAN": 1.4, "r2SCAN_in_the_large_cell": 1.39}, "below_conduction_band_in_HSE06_eV": 0.74}], "levels_of_metastable_charges_between": [{"transition": "(+4/+3)", "above_valence_band_eV": {"HSE06": 1.46, "r2SCAN": 0.25}, "below_conduction_band_in_HSE06_eV": 1.52}, {"transition": "(+3/+2)", "above_valence_band_eV": {"HSE06": 0.68, "r2SCAN": -0.24}, "below_conduction_band_in_HSE06_eV": 2.31}, {"transition": "(+2/+1)", "above_valence_band_eV": {"HSE06": 1.27, "r2SCAN": 0.22}, "below_conduction_band_in_HSE06_eV": 1.71}, {"transition": "(+1/0)", "above_valence_band_eV": {"HSE06": 0.93, "r2SCAN": -0.12}, "below_conduction_band_in_HSE06_eV": 2.05}], "parts_alone": {"Al_Ga": {"stable_charges_in_HSE06": [0], "charge_transition_levels": []}, "N_O": {"stable_charges_in_HSE06": [5, 4, 0, -1], "charge_transition_levels": [{"transition": "(+5/+4)", "above_valence_band_eV": {"HSE06": 0.19, "PBE0": 0.57, "r2SCAN": -0.74, "r2SCAN_in_the_large_cell": -0.77}, "below_conduction_band_in_HSE06_eV": 2.79}, {"transition": "(+4/0)", "above_valence_band_eV": {"HSE06": 1.05, "PBE0": 1.43, "r2SCAN": -0.01, "r2SCAN_in_the_large_cell": -0.07}, "below_conduction_band_in_HSE06_eV": 1.94}, {"transition": "(0/-1)", "above_valence_band_eV": {"HSE06": 2.12, "PBE0": 2.51, "r2SCAN": 1.29, "r2SCAN_in_the_large_cell": 1.28}, "below_conduction_band_in_HSE06_eV": 0.86}], "levels_of_metastable_charges_between": [{"transition": "(+4/+3)", "above_valence_band_eV": {"HSE06": 1.47, "PBE0": 1.85, "r2SCAN": 0.23, "r2SCAN_in_the_large_cell": 0.19}, "below_conduction_band_in_HSE06_eV": 1.51}, {"transition": "(+3/+2)", "above_valence_band_eV": {"HSE06": 1.02, "PBE0": 1.41, "r2SCAN": 0.13, "r2SCAN_in_the_large_cell": -0.02}, "below_conduction_band_in_HSE06_eV": 1.96}, {"transition": "(+2/+1)", "above_valence_band_eV": {"HSE06": 1.25}, "below_conduction_band_in_HSE06_eV": 1.73}, {"transition": "(+1/0)", "above_valence_band_eV": {"HSE06": 0.44}, "below_conduction_band_in_HSE06_eV": 2.54}]}}, "states": [{"method": "HSE06", "charge": 5, "stable_for_fermi_levels_eV": [0.0, 0.12], "net_spin_μB": 0, "structure": "One Al lies 0.51 Å from a 5-fold site of Ga, with 4 O at 1.72 to 1.88 Å. One N lies between the sites, with 2 O at 1.21 to 1.28 Å and 1 In at 2.53 Å. A 4-fold site of O is empty, 2.40 Å from the Al and 1.75 Å from the N. Those two atoms are 2.66 Å apart. Of the host's other atoms, these have drawn together: In–O from 3.38 to 2.20 Å. Of the host's other atoms, these have drawn apart: In–O from 2.15 to 2.93 Å and O–In from 2.17 to 2.90 Å.", "energy_eV": {"HSE06": 3423.775}, "of_which_Kumagai_Oba_correction_eV": 2.923, "nearest_atoms": ["Al -0.67 -0.20 -1.42", "N 1.15 0.27 0.45", "O 2.33 0.09 0.69", "O 0.94 0.53 -0.78", "O -1.97 0.82 -0.96", "O -0.46 -1.85 -0.96", "O -0.38 -0.03 -3.15", "In -2.30 0.96 2.23", "In -0.49 -2.16 2.28", "In 1.19 1.12 2.84", "O 1.20 2.72 1.20", "Zn 3.14 -0.17 -1.28", "O 1.11 -0.95 2.97", "O -2.06 -0.98 3.15", "O -0.67 1.89 3.13", "Zn -0.51 -2.07 -3.72", "Zn -2.21 0.88 -3.71"], "next_state_found": {"method": "HSE06", "higher_by_eV": {"HSE06": 0.04}, "net_spin_μB": 0, "structure": "One Al lies 0.52 Å from a 5-fold site of Ga, with 5 O at 1.74 to 2.13 Å. One N lies between the sites, with 2 O at 1.22 to 1.28 Å and 1 In at 2.46 Å. A 4-fold site of O is empty, 4.37 Å from the Al and 2.20 Å from the N. Those two atoms are 2.48 Å apart. Of the host's other atoms, these have drawn together: In–O from 3.38 to 2.22 Å."}}, {"method": "HSE06", "charge": 4, "stable_for_fermi_levels_eV": [0.12, 1.07], "net_spin_μB": 1, "structure": "One Al lies 0.36 Å from a 5-fold site of Ga, with 5 O at 1.76 to 2.00 Å. One N lies between the sites, with 2 O at 1.32 to 1.37 Å and 1 In at 2.29 Å. A 4-fold site of O is empty, 4.23 Å from the Al and 2.11 Å from the N. Those two atoms are 2.43 Å apart. Of the host's other atoms, these have drawn together: In–O from 3.38 to 2.28 Å. Its largest moments, in μB, are 0.63 on N, 0.20 on O and 0.10 on O.", "energy_eV": {"HSE06": 3423.896}, "of_which_Kumagai_Oba_correction_eV": 1.845, "nearest_atoms": ["Al -1.66 -0.18 -1.42", "N -0.19 0.23 0.47", "O -1.44 -0.18 0.57", "O -0.02 0.64 -0.82", "O -3.08 0.85 -1.35", "O -1.49 -1.95 -1.38", "O -1.36 -0.01 -3.21", "Zn 1.89 -0.12 -1.34", "In 0.23 1.08 2.56", "In 1.79 -2.14 1.93", "In 3.69 1.00 2.07", "O 1.71 -1.92 -0.86", "O 3.35 -0.93 2.94", "O 0.23 -1.02 2.83", "O 0.23 2.81 1.06", "O 3.47 0.91 -1.11", "O 2.05 1.92 3.03", "Zn -1.49 -2.04 -3.72", "Zn -3.21 0.86 -3.73"], "next_state_found": {"method": "HSE06", "higher_by_eV": {"HSE06": 0.08}, "net_spin_μB": 1, "structure": "One Al lies 0.41 Å from a 5-fold site of Ga, with 4 O at 1.74 to 1.85 Å. One N lies between the sites, with 2 O at 1.32 to 1.38 Å and 1 In at 2.34 Å. A 4-fold site of O is empty, 2.33 Å from the Al and 1.68 Å from the N. Those two atoms are 2.62 Å apart. Of the host's other atoms, these have drawn together: In–O from 3.38 to 2.26 Å. Of the host's other atoms, these have drawn apart: In–O from 2.15 to 2.81 Å. Its largest moments, in μB, are 0.62 on N and 0.22 on O."}}, {"method": "HSE06", "charge": 3, "stable_for_fermi_levels_eV": null, "net_spin_μB": 2, "structure": "One Al lies 0.60 Å from a 5-fold site of Ga, with 3 O at 1.73 to 1.75 Å and 1 N at 1.97 Å. One N lies 0.87 Å from a 4-fold site of O, with 1 O at 1.23 Å and 1 Al at 1.97 Å. Those two atoms are 1.97 Å apart. Of the host's other atoms, these have drawn together: In–O from 3.38 to 2.44 Å. Of the host's other atoms, these have drawn apart: O–In from 2.21 to 3.06 Å. Its largest moments, in μB, are 1.03 on N and 0.71 on O.", "energy_eV": {"HSE06": 3425.358}, "of_which_Kumagai_Oba_correction_eV": 0.989}, {"method": "HSE06", "charge": 2, "stable_for_fermi_levels_eV": [1.07, 1.1], "net_spin_μB": 1, "structure": "One Al lies 0.44 Å from a 5-fold site of Ga, with 4 O at 1.76 to 2.04 Å and 1 N at 1.85 Å. One N lies 0.62 Å from a 4-fold site of O, with 1 O at 1.36 Å, 1 Al at 1.85 Å and 2 Zn at 2.11 to 2.12 Å. Those two atoms are 1.85 Å apart. Of the host's other atoms, these have drawn apart: O–In from 2.21 to 3.14 Å. Its largest moments, in μB, are 0.51 on N and 0.34 on O.", "energy_eV": {"HSE06": 3426.034}, "of_which_Kumagai_Oba_correction_eV": 0.427, "nearest_atoms": ["Al -0.75 -0.43 -0.33", "N 0.75 0.43 0.33", "O 0.10 0.06 1.46", "O -2.20 0.54 -0.11", "O -0.64 -2.17 -0.10", "O -0.55 -0.32 -2.13", "Zn 2.73 -0.32 0.25", "Zn 1.09 2.52 0.24", "O 1.14 2.58 2.22", "O 2.80 -0.31 2.23", "Zn -0.66 -2.33 -2.58", "Zn -2.35 0.59 -2.59", "Ga 1.02 0.59 -2.65", "In 1.20 0.69 3.30"], "next_state_found": {"method": "HSE06", "higher_by_eV": {"HSE06": 0.14}, "net_spin_μB": 1, "structure": "One Al lies 0.37 Å from a 5-fold site of Ga, with 4 O at 1.77 to 1.85 Å and 1 N at 1.93 Å. One N lies 0.94 Å from a 4-fold site of O, with 1 O at 1.41 Å, 1 Al at 1.93 Å and 1 In at 2.22 Å. Those two atoms are 1.93 Å apart. Its largest moments, in μB, are 0.79 on N and 0.15 on O."}}, {"method": "HSE06", "charge": 1, "stable_for_fermi_levels_eV": null, "net_spin_μB": 0, "structure": "One Al lies 0.33 Å from a 5-fold site of Ga, with 4 O at 1.77 to 1.88 Å and 1 N at 1.86 Å. One N lies 0.35 Å from a 4-fold site of O, with 1 O at 1.55 Å, 1 Al at 1.86 Å, 1 Ga at 1.95 Å and 1 Zn at 2.01 Å. Those two atoms are 1.86 Å apart. Of the host's other atoms, these have drawn apart: O–In from 2.21 to 3.12 Å.", "energy_eV": {"HSE06": 3427.303}, "of_which_Kumagai_Oba_correction_eV": 0.07}, {"method": "HSE06", "charge": 0, "stable_for_fermi_levels_eV": [1.1, 2.24], "net_spin_μB": 1, "structure": "One N lies on a 4-fold site of O, with 1 Al at 1.89 Å, 1 Ga at 1.92 Å and 2 Zn at 1.98 to 2.50 Å. One Al lies on a 5-fold site of Ga, with 4 O at 1.80 to 2.09 Å and 1 N at 1.89 Å. Those two atoms are 1.89 Å apart. Its largest moments, in μB, are 0.83 on N.", "energy_eV": {"HSE06": 3428.234}, "of_which_Kumagai_Oba_correction_eV": 0, "nearest_atoms": ["N -0.81 0.49 -0.06", "Al 0.81 -0.49 0.06", "O 2.34 0.42 -0.21", "O 0.83 -2.30 -0.12", "O 0.76 -0.47 1.95", "Ga -0.88 2.40 0.08", "Zn -2.54 -0.46 0.12", "O 0.75 -0.44 -2.03", "Zn -0.93 0.46 -2.55", "O -0.86 2.37 -2.12", "O -0.89 2.40 2.03", "O -2.54 -0.46 2.12", "O -2.63 -0.52 -2.26"], "next_state_found": {"method": "HSE06", "higher_by_eV": {"HSE06": 0.18}, "net_spin_μB": 1, "structure": "One Al lies on a 5-fold site of Ga, with 4 O at 1.77 to 1.80 Å. One N lies on a 4-fold site of O, with 1 Ga at 1.87 Å and 2 Zn at 1.93 Å. Those two atoms are 2.66 Å apart. Its largest moments, in μB, are 0.85 on N."}}, {"method": "HSE06", "charge": -1, "stable_for_fermi_levels_eV": [2.24, 2.98], "net_spin_μB": 0, "structure": "One Al lies on a 5-fold site of Ga, with 4 O at 1.80 to 1.99 Å and 1 N at 1.95 Å. One N lies on a 4-fold site of O, with 1 Ga at 1.84 Å, 2 Zn at 1.92 Å and 1 Al at 1.95 Å. Those two atoms are 1.95 Å apart.", "energy_eV": {"HSE06": 3430.473}, "of_which_Kumagai_Oba_correction_eV": 0.186, "nearest_atoms": ["Al 0.00 0.00 0.98", "N 0.00 0.00 -0.98", "O 1.56 0.89 1.04", "Ga 1.54 0.88 -1.50", "O 0.04 -1.86 1.00", "O -1.60 0.96 1.00", "Zn -1.62 0.87 -1.53", "Zn -0.06 -1.83 -1.53", "O -0.06 -0.03 2.96"], "next_state_found": {"method": "HSE06", "higher_by_eV": {"HSE06": 0.08}, "net_spin_μB": 0, "structure": "One Al lies on a 5-fold site of Ga, with 4 O at 1.83 to 2.16 Å and 1 N at 1.88 Å. One N lies on a 4-fold site of O, with 1 Al at 1.88 Å and 3 In at 2.14 to 2.15 Å. Those two atoms are 1.88 Å apart."}}], "search": {"charges_tried": [-3, -2, -1, 0, 1, 2, 3, 4, 5, 6, 7], "r2SCAN_relaxations_in_the_small_cell": 660, "r2SCAN_relaxations_in_the_main_cell": 76, "HSE06_relaxations": 48}, "host_crystal": {"lattice": "relaxed in r²SCAN", "primitive_cell_Å": ["6.6339 0.0247 0.0277", "-1.6478 2.8541 0.0000", "1.6985 0.9806 8.6079"], "atoms_Å": ["Ga 1.6543 2.8578 0.0470", "In 1.6927 2.8800 5.5759", "Ga 0.0327 1.9216 2.4968", "O 1.6350 2.8467 2.2002", "O 0.0520 1.9327 0.3436", "O 6.6606 1.9428 4.4664", "O 5.0066 0.9878 6.7130", "Zn 1.6929 0.9774 8.5639", "In 5.0097 2.8923 5.5897", "Zn 3.3403 1.9285 2.5878", "O 5.0529 2.9173 2.3209", "O 3.2680 1.8868 0.2505", "O 3.3670 1.9440 4.5695", "O 1.6662 0.9620 6.5822"], "static_permittivity_in_r2SCAN_xx_yy_zz": [9.2, 9.1, 17.2], "supercells": {"small": {"atoms": 84, "nearest_image_Å": 9.9}, "main": {"atoms": 168, "nearest_image_Å": 13.2, "matrix": [[-2, -3, 1], [0, 3, -1], [-1, -3, -1]], "k_point": [0.147, 0.187, -0.292]}, "large": {"atoms": 336, "nearest_image_Å": 17.3}}}, "notes_on_the_results": {"notes_with_values_in_HSE06_unless_they_name_another_method": ["Al_Ga–N_O(+5) moves, in r²SCAN, by +0.31 eV in the large cell, so its energy isn't converged with the size.", "Al_Ga–N_O(+5) has a charge correction of 2.9 eV, so its energy is less sure.", "Al_Ga–N_O(+5) fits a point charge poorly, so its correction may be off by 0.3 eV, by a rough estimate.", "Al_Ga–N_O(+4) has rearranged so that its parts' sites are 3.93 Å apart, against 1.87 Å for the nearest such sites, so its binding and levels aren't those of a plain pair on nearest sites. One on neighbouring sites was 0.08 eV higher.", "Al_Ga–N_O(+4) fits a point charge poorly, so its correction may be off by 0.2 eV, by a rough estimate.", "N_O(+5) moves, in r²SCAN, by +0.27 eV in the large cell, so its energy isn't converged with the size.", "N_O(+5) has a charge correction of 3.1 eV, so its energy is less sure.", "N_O(+5) fits a point charge poorly, so its correction may be off by 0.3 eV, by a rough estimate.", "N_O(+4) moves, in r²SCAN, by +0.24 eV in the large cell, so its energy isn't converged with the size.", "N_O(+4) fits a point charge poorly, so its correction may be off by 0.2 eV, by a rough estimate.", "N_O(+2) has more of the host's atoms off their sites than at -1, so its further carriers may be held by the rearranged host as much as by the defect."]}, "run_times": ["search of many r²SCAN relaxations, four at a time, in the small cell, 13 runs (84 atoms): 605 to 3,415 s each on 16 vCPUs (AMD EPYC).", "r²SCAN relaxation, in the main cell, 80 runs: 74 to 578 s each on 8 vCPUs (AMD EPYC, Intel Xeon).", "HSE06 band edges, in the primitive cell (14 atoms): 20 s on 32 vCPUs (AMD EPYC).", "r²SCAN band edges, in the primitive cell, 2 runs (14 atoms): 8 to 75 s each on 32 vCPUs (AMD EPYC).", "HSE06 relaxation, in the main cell, 49 runs: 7 to 31 s each on one H100.", "r²SCAN relaxation, in the large cell: 64 s on 32 vCPUs (AMD EPYC).", "r²SCAN relaxation, in the large cell, 5 runs: 8 to 12 s each on one H100.", "PBE0 relaxation, in the main cell, 6 runs: 7 to 10 s each on one H100.", "PBE0 band edges, in the primitive cell (14 atoms): 19 s on 32 vCPUs (AMD EPYC)."]}